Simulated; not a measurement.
{"formula": "EuRuB", "space_group": "P4/nmm", "property": "relaxed structure and formation energy", "method": {"name": "r²SCAN+rVV10", "program": "dft", "known_error": "On layered crystals in our tests, it missed measured formation enthalpies by 0.08 eV per atom and volumes by 1.9% on average. Its competing phases and elements may have used any of our builds. Put on one zero, their energies agreed within 0.13 meV per atom in nine of ten, but about one magnetic run in fifty ended in another state."}, "notes": ["A learned potential took the relaxation's first steps, and DFT finished it. No distortion of lower symmetry was looked for, except any that an order of spins or orbitals brings, so the crystal may be unstable against one.", "The hull is built from a list of measured and predicted phases of these elements, in the same method. Most of those were relaxed by a learned potential and then loosely by DFT, which in a few left the potential's cell as it was.", "In our tests the cohesive energies of 22 transition metals missed by 0.4 eV per atom on average, and a compound carries its elements' errors in proportion.", "The states at the Fermi level are averaged over about 0.1 eV.", "Our list of phases has no other structure of this formula, so none was compared.", "r²SCAN puts Eu's filled 4f levels too high, which narrows the gap of a compound of divalent Eu or closes it, and its volume can be 5% too small."], "caution": "Some of these results are doubtful; see the notes after them.", "structure": {"origin_choice": 2, "cell": {"a": 3.975, "c": 7.724}, "sites": [["Eu", "2c", 0.25, 0.25, 0.3066], ["Ru", "2a", 0.75, 0.25, 0], ["B", "2c", 0.25, 0.25, 0.9106]], "relaxed_in": "r²SCAN+rVV10", "before_relaxation": {"source": "a guess, made by putting other elements into another crystal's structure, and relaxing or resizing it with learned potentials", "space_group": "P4/nmm", "origin_choice": 2, "cell": {"a": 3.988, "c": 7.796}, "sites": [["Eu", "2c", 0.25, 0.25, 0.3027], ["Ru", "2a", 0.75, 0.25, 0], ["B", "2c", 0.25, 0.25, 0.9096]]}}, "values": {"formation_energy_eV_per_atom": -0.353, "energy_above_hull_meV_per_atom": 18, "cohesive_energy_eV_per_atom": 5.48, "band_gap_eV": 0.0, "states_at_fermi_level_per_eV_per_atom": 0.65, "unenhanced_sommerfeld_coefficient_mJ_per_K2_per_mol_of_atoms": 1.52, "density_g_per_cm3": 7.18, "volume_Å3_per_atom": 20.34, "magnetic_order": "ferromagnetic", "kind_of_order_is_decided_in_this_method": true, "net_moment_μB_per_formula_unit": 7.75, "dimensions_of_bonding": 2, "is_polar": false, "nearest_neighbours_Å": {"Ru–B": 2.1, "Eu–B": 3.06}, "neighbours": {"Eu": "5 B (1 at 3.06 and 4 at 3.27 Å), 4 Ru at 3.09 Å and 4 Eu at 3.98 Å", "Ru": "4 B at 2.10 Å, 4 Ru at 2.81 Å and 4 Eu at 3.09 Å", "B": "4 Ru at 2.10 Å and 5 Eu (1 at 3.06 and 4 at 3.27 Å)"}, "lowest_mixture_of_other_formulas": [{"formula": "EuRu2B2", "space_group": "Fddd", "share_of_atoms": 0.833, "formation_energy_eV_per_atom": -0.445, "structure_is_by_analogy": true}, {"formula": "Eu", "share_of_atoms": 0.167}], "energy_above_that_mixture_meV_per_atom": 18}, "notes_on_the_results": {"notes": ["The strongest bonds, judged by their lengths, form layers, and the shortest contact between those is Eu–Eu at 4.10 Å.", "The formation energy is relative to distorted bcc Eu (antiferromagnetic in r²SCAN+rVV10), hcp Ru and α-rhombohedral B.", "The relaxed crystal is itself among the listed phases, one built by analogy with a form of LaRuSi.", "r²SCAN+rVV10 can choose the wrong magnetic order in a metal."]}, "run_times": {"relaxation_and_ground_state": ["The learned potential PET-OMat, first guess at the structure, which DFT may not use (6 atoms): 6 s on 4 vCPUs (AMD EPYC).", "r²SCAN+rVV10 single point, 6 runs (6 atoms, spin-polarised): from 11 s (64 k-points) to 20 s (810 k-points) on 4 vCPUs, summing to 82 s.", "r²SCAN+rVV10 single point, 7 runs (spin-polarised): from 5 s (12 atoms, 196 k-points, light settings) to 35 s (24 atoms, 216 k-points, light settings) on 16 vCPUs (AMD EPYC), summing to 77 s.", "r²SCAN+rVV10 relaxation, 4 runs (spin-polarised): from 6 s (6 atoms, 294 k-points, 5 steps) to 15 s (12 atoms, 196 k-points, 7 steps) on 16 vCPUs (AMD EPYC), summing to 42 s.", "r²SCAN+rVV10 single point with band energies (6 atoms, 784 k-points, bands at 186 k-points, spin-polarised): 7 s on 16 vCPUs (AMD EPYC).", "Together these used 39 vCPU-minutes."]}}